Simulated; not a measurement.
{"formula": "SrNp2N4", "space_group": "Cmcm", "property": "Bader charges", "method": {"name": "r²SCAN, with Bader's analysis of the density", "program": "our DFT code", "known_error": "In our tests on over 100 crystals, our DFT code's and VASP's mean charges of an element differed by 0.01 e in the median, and by about 0.3 e at most, in perchlorates, where our DFT code's match a calculation with all the electrons."}, "notes": ["Sites are numbered by element in the order of the structure's list, and are given only where an element's atoms differ by 0.05 e or more.", "A Bader charge is not an oxidation state: in a salt it's usually smaller, and in an alloy it also counts how the atoms share the space.", "Our own script averages the atoms' charges, and gives any maximum of the density on a bond between two like atoms of a non-metal or metalloid to those atoms.", "The values leave out spin–orbit coupling.", "The remaining notes are on the crystal's structure and ground state.", "A partly filled 5f shell has several states in r²SCAN, and a calculation can end in one that is up to 0.1 eV per atom above the lowest, with another gap and another ranking of the magnetic orders.", "The ground state's moments on neptunium are the spins alone, without the orbital moments that spin–orbit coupling brings. The real moments on neptunium, and their order, may be quite different, or they may vanish.", "r²SCAN puts the filled 5f levels of neptunium too high and the empty ones too low, so the real gap may be much wider than r²SCAN's.", "The ground state's two gaps alone don't show whether spin–orbit coupling has inverted the bands.", "With spin–orbit coupling a gap in r²SCAN is usually too narrow, unless the bands are inverted, so it needn't be nearer the real one than the gap without.", "r²SCAN can choose the wrong magnetic order, or give one to a crystal that really has none."], "values": {"mean_charges_e": {"Sr": 1.51, "Np": 2.22, "N": -1.49}, "charges_of_unlike_sites_e": {"N1": -1.63, "N2": -1.44, "N3": -1.44}, "mean_basin_volumes_Å3": {"Sr": 16.6, "Np": 16.5, "N": 14.5}}, "structure": {"cell": {"a": 3.51, "b": 11.569, "c": 10.614}, "sites": [["Sr", "4c", 0, 0.1009, 0.25], ["Np", "8f", 0, 0.3652, 0.0674], ["N", "4a", 0, 0, 0], ["N", "4c", 0, 0.4346, 0.25], ["N", "8f", 0, 0.2742, 0.5957]], "relaxed_in": "r²SCAN", "starting_structure": "a calculated one from the Open Quantum Materials Database"}, "ground_state": {"method": "r²SCAN", "program": "our DFT code", "energy_above_hull_meV_per_atom": 0, "magnetic_order": "antiferromagnetic"}, "run_times": {"this_property": ["Our DFT code, r²SCAN single point with Bader charges (28 atoms, 96 k-points, spin-polarised): 88 s on 16 vCPUs (AMD EPYC)."]}}